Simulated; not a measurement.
{"formula": "C2H10Ga2Ge4N2O12", "space_group": "P-1", "property": "band gap", "method": {"name": "HSE06, without phonons or spin–orbit coupling, but for the values that name the coupling", "program": "dft"}, "notes": ["Coordinates of k are in the reciprocal axes of the conventional cell."], "structure": {"cell": {"a": 7.129, "b": 7.523, "c": 7.448, "alpha": 114.32, "beta": 99.63, "gamma": 108.61}, "sites": [["N", "2i", 0.122, 0.034, 0.261], ["H", "2i", 0.0212, 0.0855, 0.332], ["H", "2i", 0.0686, 0.8733, 0.2157], ["H", "2i", 0.1674, 0.2352, 0.1291], ["H", "2i", 0.2188, 0.0057, 0.0057], ["H", "2i", 0.2758, 0.1198, 0.3693], ["Ga", "2i", 0.418, 0.1861, 0.7612], ["Ge", "2i", 0.2149, 0.5302, 0.8151], ["Ge", "2i", 0.2515, 0.6795, 0.469], ["C", "2i", 0.1127, 0.0632, 0.0759], ["O", "2i", 0.0532, 0.5237, 0.2184], ["O", "2i", 0.2124, 0.9031, 0.6218], ["O", "2i", 0.2574, 0.3288, 0.846], ["O", "2i", 0.2433, 0.5102, 0.577], ["O", "2i", 0.3742, 0.7823, 0.0332], ["O", "2i", 0.4939, 0.76, 0.4368]], "relaxed_in": "r²SCAN+rVV10", "starting_structure": "a calculated one from the Materials Project"}, "values": {"band_gap_eV": 5.67, "gap_type": "indirect", "valence_top_at": "zone-boundary point k = (0, 0, 0.5)", "conduction_bottom_at": "Γ", "least_direct_gap_eV": 5.75, "least_direct_gap_at": "Γ", "band_gap_with_spin_orbit_eV": 5.67}, "ground_state": {"method": "r²SCAN+rVV10", "program": "dft", "energy_above_hull_meV_per_atom": 56, "band_gap_eV": 4.4, "magnetic_order": "none"}, "notes_on_the_results": {"notes": ["Spin–orbit coupling doesn't change the gap in r²SCAN on this structure, and so is taken not to change HSE06's."], "on_the_method": {"known_error": "In our tests on crystals other than halides to which it gave 4 to 6 eV, HSE06 missed 14 measured band gaps by 0.4 eV on average, nearly always too narrow, and 28 edges of absorption by as much, either way."}}, "run_times": {"this_property": ["HSE06 single point with band energies (32 atoms, 3×3×3 k-mesh, bands at 7 k-points): 47 s on 16 vCPUs (AMD EPYC).", "r²SCAN single point, 2 runs (32 atoms): 7 s (36 k-points) and 17 s (150 k-points) on 16 vCPUs (AMD EPYC).", "r²SCAN single point with band energies, 2 runs (32 atoms, 36 k-points): 12 s (bands at 29 k-points) and 13 s (bands at 125 k-points) on 16 vCPUs (AMD EPYC).", "r²SCAN+SOC single point with band energies (32 atoms, 36 k-points, with a search for the band edges over many further k-points): 27 s on 16 vCPUs (AMD EPYC).", "Together these used 33 vCPU-minutes.", "Of these, the runs added for a study of the band edges with spin–orbit coupling (methods run: r²SCAN, r²SCAN+SOC) used 20 vCPU-minutes.", "A calculation may also rest on runs that weren't added for it."]}}